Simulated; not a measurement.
{"formula": "Y6CO2N2", "space_group": "C2/m", "property": "electric field gradients and quadrupole couplings", "method": {"name": "r²SCAN", "program": "dft", "known_error": "In our tests on 74 crystals, 83 quadrupole couplings of various elements lay typically 10% from the measured ones, and within 25% four times in five, though small ones can be far off."}, "notes": ["The gradients are for atoms at rest. Vzz is the tensor's principal value of largest size. A coupling is the size of eQVzz/h, for the isotope's tabulated quadrupole moment Q (Stone, IAEA, INDC(NDS)-0833, 2021). A site's number counts its element's sites in the structure's order."], "caution": "Some of these results are doubtful; see the notes after them.", "structure": {"cell": {"a": 6.027, "b": 10.455, "c": 6.036, "beta": 109.6}, "sites": [["Y", "4i", 0.2377, 0, 0.7536], ["Y", "8j", 0.2389, 0.1723, 0.2504], ["C", "2a", 0, 0, 0], ["O", "4g", 0, 0.3307, 0], ["N", "4h", 0, 0.1658, 0.5]], "relaxed_in": "r²SCAN", "starting_structure": "a calculated one from the Alexandria database"}, "values": {"sites": {"Y1": {"Vzz_1e21_V_per_m2": -3.82, "asymmetry": 0.25}, "Y2": {"Vzz_1e21_V_per_m2": -10.5, "asymmetry": 0.41}, "C": {"Vzz_1e21_V_per_m2": -0.69, "asymmetry": 0.84}, "O": {"Vzz_1e21_V_per_m2": 0.59, "asymmetry": 0.17, "isotope": "17O", "quadrupole_coupling_size_MHz": 0.364, "highest_NQR_line_MHz": 0.109}, "N": {"Vzz_1e21_V_per_m2": -0.57, "asymmetry": 0.54, "Vzz_axis": "at 14° to its shortest bond (to Y)", "isotope": "14N", "quadrupole_coupling_size_MHz": 0.28, "highest_NQR_line_MHz": 0.248}}}, "ground_state": {"method": "r²SCAN", "program": "dft", "energy_above_hull_meV_per_atom": 44, "magnetic_order": "none"}, "notes_on_the_results": {"notes": ["By Löwdin's projections, N's p orbital along the axis of Vzz holds 1.43 electrons, and the two across it 1.41 each on average. These counts move charge from anions to cations, so they compare only between sites with like neighbours, and to about 0.03 electron. In our tests an imbalance of under 0.2 electron followed the gradient poorly.", "At Y1, Y2, C and O, a coarser mesh of k-points may change the gradient by up to a quarter, or by 0.04 × 10²¹ V/m² where it is small.", "Where the asymmetry is near 1, Vzz's sign and axis say little."]}, "run_times": {"this_property": ["r²SCAN single point with electric field gradients, 2 runs (11 atoms): 9 s (8×8×8 k-mesh) and 13 s (972 k-points) on 16 vCPUs (AMD EPYC).", "r²SCAN single point (11 atoms, 8×8×8 k-mesh): 13 s on 16 vCPUs (AMD EPYC).", "Together these used 9.3 vCPU-minutes."]}}